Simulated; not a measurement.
{"formula": "LaScO3", "space_group": "Pnma", "property": "relaxed structure and ground state", "method": {"name": "r²SCAN0", "program": "dft", "in_general": "The crystal is relaxed with density functional theory in a plane-wave PAW code, using r²SCAN0, a hybrid of r²SCAN with a quarter of exact exchange, with spin. DFT starts from a learned potential's guess (PET-MAD or PET-OMat) where that lies near the starting structure, and from the starting structure too where the guess goes far. A few collinear magnetic orders are tried wherever a moment survives, and the relaxation keeps the starting symmetry unless such an order lowers it. All this is at 0 K, for perfectly ordered crystals, without zero-point energy, spin–orbit coupling, a Hubbard U or long-range dispersion forces. Here r²SCAN relaxes each crystal first and searches its magnetic orders. r²SCAN0 then relaxes it again on a coarser k-mesh, and its energy is corrected to the usual mesh by the change that r²SCAN shows between the two. In HSE06, where we tested it, that leaves an error of about 2 meV per atom in an insulator, and up to 20 in a metal. Where both functionals give a crystal no moments and a gap of over 0.15 eV, and r²SCAN shows that the coarser mesh displaces its structure, that is corrected in the same way."}, "structure": {"cell": {"a": 5.772, "b": 8.065, "c": 5.656}, "sites": [["La", "4c", 0.0437, 0.25, 0.4892], ["Sc", "4a", 0, 0, 0], ["O", "4c", 0.4679, 0.25, 0.5972], ["O", "8d", 0.2045, 0.5517, 0.7046]], "relaxed_in": "r²SCAN0", "starting_structure": "a measured one from the Crystallography Open Database", "before_relaxation": {"space_group": "Pnma", "cell": {"a": 5.791, "b": 8.095, "c": 5.68}, "sites": [["La", "4c", 0.0428, 0.25, 0.49], ["Sc", "4a", 0, 0, 0], ["O", "4c", 0.4723, 0.25, 0.5968], ["O", "8d", 0.2042, 0.5521, 0.7073]]}}, "values": {"volume_Å3_per_atom": 13.17, "density_g_per_cm3": 5.85, "formation_energy_eV_per_atom": -3.92, "band_gap_eV": 7.03, "least_direct_gap_eV": 7.03, "magnetic_order": "none"}, "measured": ["Measured at an unlisted temperature: a = 5.791 Å, b = 8.095 Å and c = 5.680 Å (Liferovich and Mitchell, Journal of Solid State Chemistry 177, 2188, 2004; COD 1532823). The relaxed volume is 1.1% smaller. In the measured cell, the relaxed fractional coordinates put every atom within 0.03 Å of its measured place."], "notes_on_the_results": {"notes": ["Relaxed LaScO₃: space group Pnma, 20 atoms in the primitive cell, 13.17 Å³ per atom, 5.85 g/cm³", "Neighbours: La has 8 O at 2.38 to 2.88 Å [2 more O at 3.34 to 3.38 Å]. Sc has 6 O (2 at 2.09 and 4 at 2.10 Å) [ScO₆ octahedron]. O1 has 2 Sc at 2.10 Å (148° apart) and 2 La at 2.38 and 2.52 Å. O2 has 2 Sc at 2.09 and 2.10 Å (149° apart) and 3 La (1 at 2.41, 1 at 2.69 and 1 at 2.88 Å). The shortest La–Sc distance is 3.32 Å and La–La 3.96 Å.", "Formation energy: −3.920 eV per atom, from double hcp La (space group P6_3/mmc), hcp Sc (space group P6_3/mmc, ferromagnetic in the lowest state that our search found in r²SCAN0, unlike the real metal) and O₂ molecules.", "Magnetism: no moments.", "r²SCAN had relaxed the crystal to 13.32 Å³ per atom.", "Band gap (r²SCAN0): 7.03 eV, direct, at Γ. On this structure r²SCAN's gap is 4.52 eV, and direct."]}, "run_times": {"this_calculation": ["r²SCAN single point, 4 runs (20 atoms): from 4 s (18 k-points) to 15 s (150 k-points) on 4 vCPUs (AMD EPYC), summing to 44 s.", "r²SCAN relaxation (20 atoms, 36 k-points, 5 steps): 15 s on 4 vCPUs (AMD EPYC).", "r²SCAN0 relaxation (20 atoms, 18 k-points, 6 steps): 61 s on 16 vCPUs (AMD EPYC).", "r²SCAN single point with band energies (20 atoms, 36 k-points, bands at 72 k-points): 40 s on 16 vCPUs (Intel Xeon).", "r²SCAN single point with band energies, 2 runs (20 atoms, 36 k-points): 11 s (bands at 15 k-points) and 17 s (bands at 19 k-points) on 4 vCPUs (AMD EPYC).", "r²SCAN0 single point with band energies (20 atoms, 24 k-points, bands at 3 k-points): 31 s on 16 vCPUs (AMD EPYC).", "Together these used 41 vCPU-minutes."]}}